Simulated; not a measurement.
{"formula": "Rb2PuF6", "space_group": "P-3m1", "property": "magnetic ordering temperature, exchange couplings and magnons", "method": {"name": "r²SCAN+U (U = 1 eV on Pu) fit to collinear orders' energies, with a classical Monte Carlo", "program": "The DFT code and UppASD 6.0.2", "known_error": "Our tests had too few crystals with such spins to give its error."}, "notes": ["These values belong to the calculated collinear order, which may well not be the real one, and another order would have others.", "The couplings are from the energies of collinear orders, with the relaxed crystal held. 14 runs were made, in cells of up to 36 atoms. The k-meshes have 16 to 36 points. The order's distortion, which is averaged out of the structure, is left out of these runs too. It lowers the calculated order, so the model can understate that order's stability and its ordering temperature.", "The Curie–Weiss temperature is much rougher than an ordering temperature, and can have the wrong sign where couplings compete.", "With the same couplings, quantum spins S would have mean-field and Curie–Weiss temperatures (S + 1)/S times as large as these classical ones.", "With a U the couplings and magnons may still be too strong. Classical spins order too low, which can hide that in the temperature.", "The remaining notes are on the crystal's structure and ground state.", "With spin–orbit coupling a gap in r²SCAN+U is usually too narrow, so it needn't be nearer the real one than the gap without.", "r²SCAN+U can choose the wrong magnetic order, or give one to a crystal that really has none."], "caution": "The crystal's structure or ground state is in some doubt; see the notes after the results.", "values": {"curie_temperature_K": null}, "structure": {"cell": {"a": 6.395, "c": 4.672}, "sites": [["Rb", "2d", "1/3", "2/3", 0.2923], ["Pu", "1a", 0, 0, 0], ["F", "6i", 0.1668, 0.8332, 0.7611]], "relaxed_in": "r²SCAN+U (U = 1 eV on Pu)", "starting_structure": "a calculated one from the Open Quantum Materials Database"}, "ground_state": {"method": "r²SCAN+U", "program": "dft", "energy_above_hull_meV_per_atom": 54, "magnetic_order": "ferromagnetic", "kind_of_order_is_decided_in_this_method": false}, "notes_on_the_results": {"notes": ["Because of the f moments of Pu, none of the figures below is given as a value.", "They are fitted to E = −Σ J e·e over pairs of unit vectors, so a positive J favours parallel spins. There are 4 couplings, out to 9.3 Å, which take in those of longer bonds. Of the couplings, 2 are too small to tell from none, and taken as none. The fit misses the energies by 0.00 meV per spin, where those energies span 0.07 meV per spin. The spins are Pu 4.0 μB, by the orders' net moments. Spin–orbit coupling is left out, and the functional describes the f moments of Pu badly, so what follows may be far from the truth.", "The chief couplings in meV, each with the first atom's number of such neighbours: Pu–Pu +0.01 (2 at 4.67 Å), +0.01 (6 at 6.40 Å).", "All of one atom's couplings add up to: Pu +0.09 meV.", "In the model this order is stable against every small turn, so no spiral, canting or other order lies lower.", "In a classical Monte Carlo (UppASD) it orders at 0.25 K, against 0.33 K in mean field. The Curie–Weiss temperature is +0.33 K for these classical spins.", "Magnons, by UppASD's linear spin-wave theory without anisotropy: their band is 0.07 meV wide, and the stiffness D of ħω = Dq² is 0.24 meV Å², the geometric mean of three principal values that run from 0.15 to 0.30. That is an exchange stiffness A of 0.00 pJ/m.", "The remaining notes are on the crystal's structure and ground state.", "The crystal lies 54 meV per atom above another structure of this formula, one built by analogy with a form of Rb₂ThF₆, in space group P-62m.", "The ground state's moments on plutonium are the spins alone, without the orbital moments that spin–orbit coupling brings. The real moments on plutonium, and their order, may be quite different, or they may vanish.", "The magnetic order is undecided, since the lowest states are too close to rank with confidence.", "An order of the f orbitals strains the crystal by up to 0.9% and shifts atoms by up to 0.06 Å, which is averaged out in the structure that is given."]}, "run_times": {"this_property": ["r²SCAN+U single point, 6 runs (18 atoms, spin-polarised): from 39 s to 86 s (both of those: 36 k-points) on 4 vCPUs (Intel Xeon), summing to 6.2 min.", "r²SCAN+U single point, 8 runs (36 atoms, spin-polarised): from 21 s (36 k-points) to 92 s (18 k-points) on 16 vCPUs, summing to 6.5 min.", "UppASD, classical Heisenberg Monte Carlo temperature scan with the model's ground state and spin waves (1 spin and 4 couplings per cell, supercells of some thousands of spins): 17 s on 16 vCPUs (Intel Xeon).", "Together these used 2.2 vCPU-hours."]}}